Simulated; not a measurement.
{"formula": "Ta4Nb2Fe7", "space_group": "R-3m", "property": "electric field gradients and quadrupole couplings", "method": {"name": "r²SCAN", "program": "dft", "known_error": "In our tests on 74 crystals, none a known magnet or with a U, 83 quadrupole couplings lay typically 10% from the measured ones, but small ones can be far off, and in four salts with nearly degenerate d orbitals Fe's Mössbauer splittings were mostly 1.6 to 3 times too large."}, "notes": ["The gradients are for atoms at rest. Vzz is the tensor's principal value of largest size. A coupling is the size of eQVzz/h, for the isotope's tabulated quadrupole moment Q (Stone, IAEA, INDC(NDS)-0833, 2021). A site's number counts its element's sites in the structure's order.", "Spin–orbit coupling is left out, which can move the gradients at and beside Ta. In our tests it moved some heavy elements' by next to nothing, and Bi's in Bi₂Se₃ by over half.", "The gradients are those of the magnetic state, whose order, uneven filling of the orbitals or slight distortion can give a site a gradient or an asymmetry that the structure's symmetry forbids. Where it makes a site's atoms differ, the largest is given. An NQR line leaves out the hyperfine field of that order, which would split it.", "The remaining notes are on the crystal's structure and ground state.", "r²SCAN puts the magnetic metals Cr, Fe and Co too low in energy beside many of their compounds, so one that has been made can seem unstable, most of all where that element is among its competing phases.", "A non-collinear magnetic order, of which none was calculated, may be lower.", "r²SCAN can give a metal moments that are too large, or that the real one lacks, and can choose the wrong order."], "caution": "Some of these results are doubtful; see the notes after them.", "values": {"sites": {"Ta1": {"Vzz_1e21_V_per_m2": -12.8, "asymmetry": 0.0, "isotope": "181Ta", "quadrupole_coupling_size_MHz": 983, "highest_NQR_line_MHz": 211}, "Ta2": {"Vzz_1e21_V_per_m2": 13.7, "asymmetry": 0.0, "isotope": "181Ta", "quadrupole_coupling_size_MHz": 1054, "highest_NQR_line_MHz": 226}, "Nb": {"Vzz_1e21_V_per_m2": 0.91, "asymmetry": 0.0, "Vzz_axis": "along c (towards a neighbouring Ta)", "isotope": "93Nb", "quadrupole_coupling_size_MHz": 7.02, "highest_NQR_line_MHz": 1.17}, "Fe1": {"Vzz_1e21_V_per_m2": -4.36, "asymmetry": 0.0}, "Fe2": {"Vzz_1e21_V_per_m2": -2.39, "asymmetry": 0.18}}}, "structure": {"cell": {"a": 4.901, "c": 26.914}, "sites": [["Ta", "6c", 0, 0, 0.168], ["Ta", "6c", 0, 0, 0.4519], ["Nb", "6c", 0, 0, 0.3482], ["Fe", "3a", 0, 0, 0], ["Fe", "18h", 0.1662, 0.8338, 0.7419]], "relaxed_in": "r²SCAN", "starting_structure": "a calculated one, made by putting other elements into a structure from the Materials Project or the Crystallography Open Database and relaxing it with the learned potential PET-OMat"}, "ground_state": {"method": "r²SCAN", "program": "dft", "energy_above_hull_meV_per_atom": 3, "magnetic_order": "antiferromagnetic"}, "notes_on_the_results": {"notes": ["At Nb, a coarser mesh of k-points changes the gradient by 7%.", "By Löwdin's projections, Nb's d orbitals hold 4.44 electrons, and dxy + dx²−y² − (dxz + dyz)/2 − dz² is +0.04, with z along the axis of Vzz. These counts move charge from anions to cations, so they compare only between sites with like neighbours, and to about 0.03 electron. A positive imbalance makes Vzz more positive, but uneven p orbitals, which aren't counted, often outweigh it.", "At Ta1, Ta2, Fe1 and Fe2, a coarser mesh of k-points may change the gradient by up to a quarter, or by 0.04 × 10²¹ V/m² where it is small."]}, "run_times": {"this_property": ["r²SCAN single point with electric field gradients, 2 runs (26 atoms, spin-polarised): 73 s (169 k-points) and 99 s (289 k-points) on 16 vCPUs (AMD EPYC).", "r²SCAN single point (26 atoms, 256 k-points, spin-polarised): 2.1 min on 16 vCPUs (AMD EPYC).", "Together these used 79 vCPU-minutes."]}}